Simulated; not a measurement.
{"formula": "K6ReP4", "space_group": "P6_3mc", "property": "magnetic ground state among collinear orders", "method": {"name": "r²SCAN+rVV10", "program": "dft", "known_error": "On metals with no moment on V to Ni or in an f shell in our tests, it told rightly whether a magnet has a net moment or is an antiferromagnet in 4 of 7, gave moments to 7 of 18 that have no magnetic order, and made weak magnets' moments several times too large. Its competing phases and elements may have used any of our builds. Put on one zero, their energies agreed within 0.13 meV per atom in nine of ten, but about one magnetic run in fifty ended in another state."}, "notes": ["The moments are spins alone, and a site's is that within a sphere whose radius is about 0.4 of its atom's shortest bond.", "The values with spin–orbit coupling rest on a further run, with no atom moved and the spins started along c. All the others leave it out.", "The polarisation is averaged over about 0.1 eV."], "caution": "Some of these results are doubtful; see the notes after them.", "values": {"magnetic_order": "ferromagnetic", "kind_of_order_is_decided_in_this_method": false, "net_moment_μB_per_formula_unit": 0.92, "magnetisation_T": 0.031, "site_moments_μB": {"Re": 0.26}, "spin_polarisation_at_fermi_level_percent": 59, "with_spin_orbit": {"sizes_of_spin_moments_μB": {"Re": 0.18}, "net_spin_moment_μB_per_formula_unit": 0.69}, "without_it_on_the_same_k_points": {"sizes_of_spin_moments_μB": {"Re": 0.26}, "net_spin_moment_μB_per_formula_unit": 0.91}, "list_of_orders": [{"order": "spins opposed in 2/3 of the Re–Re pairs at 6.98 Å", "energy_meV_per_magnetic_atom": -0.2}, {"order": "parallel spins", "energy_meV_per_magnetic_atom": 0}, {"order": "spins opposed in all of the Re–Re pairs at 6.98 Å", "energy_meV_per_magnetic_atom": 2.0}, {"order": "no moments", "energy_meV_per_magnetic_atom": 17.8}]}, "structure": {"cell": {"a": 10.027, "c": 7.81}, "sites": [["K", "6c", 0.142, 0.858, 0], ["K", "6c", 0.4686, 0.5314, 0.3151], ["Re", "2b", "1/3", "2/3", 0.7075], ["P", "2b", "1/3", "2/3", -0.0013], ["P", "6c", 0.2097, 0.7903, 0.614]], "relaxed_in": "r²SCAN+rVV10", "starting_structure": "a calculated one from the Alexandria database"}, "ground_state": {"method": "r²SCAN+rVV10", "program": "dft", "energy_above_hull_meV_per_atom": 0}, "notes_on_the_results": {"notes": ["By their coarse meshes of k-points, the list's energies can be several meV off.", "The magnetic order is undecided, since the lowest states are too close to rank with confidence. One of them has opposed spins and no net moment, and the values are for another. DFT often gives a metal weak moments that the real one lacks, so this one's may not be real.", "This is the lowest state found from six collinear starts. The list's distances and energies, per Re, are from rougher runs with fewer k-points, on the structure relaxed from parallel spins. With the full k-points, and relaxed only where that promised a gain, the best other state lies 0.6 meV per Re higher. Most of the moment lies outside the spheres of the atoms that count as magnetic, so these energies aren't couplings between those atoms' spins.", "The ground state's Fermi level lies about 0.5 eV above a gap of about 0.6 eV, with 2 electrons between them for every 22 atoms. The minority spin has a gap of 1.21 eV, with the Fermi level within 0.05 eV of its upper edge."]}}